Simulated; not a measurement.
{"film": "amorphous In–Zn oxide (In:Zn = 1:1)", "defect": "an oxygen vacancy", "method": "Plane-wave PAW DFT in VASP 6.6.1, with the potentials In_d, Ga_d_GW, Zn, O and H, at 450 eV, in a periodic amorphous cell of about 72 metal atoms, made self-consistent at the one k-point (¼, ¼, ¼). Each run begins with a rough one in PBEsol, which in a charged cell gives a BRMIX warning, as it starts from neutral atoms. Every run is a single point at a structure that r²SCAN relaxed in our DFT code, in a cell that a learned potential had quenched. A defect's structure is a minimum from a search about one site. It needn't be the lowest there, nor its charge the stable one. The cell has one defect for about 100 O, and a uniform background cancels any charge. Its O are matched to the perfect film's by the least movement, which also names any vacant site, and a distance from the defect is from the nearest of that site and its H. r²SCAN and LAK are meta-GGAs, and HSE06 is a screened hybrid. A hyperfine coupling, as ESR or ENDOR sees it, is between the cell's one unpaired electron and a nucleus, with the atoms at rest, scalar relativity and no spin–orbit coupling. It has an isotropic (Fermi contact) part and a dipolar one, and its principal values include both. The core's polarisation is included for O, and left out for the metals. The nuclear g-factors are 5.586 for ¹H, −0.758 for ¹⁷O, 1.231 for ¹¹⁵In, 1.344 for ⁶⁹Ga and 0.350 for ⁶⁷Zn, from PySCF's table. An atom's spin is that within its own sphere, so the atoms' spins add up to less than one, and H's small sphere holds only about 37% of a neutral H atom's. The spread is the share of the atoms over which the spin lies, by the participation ratio of their spins' sizes. The pattern's standard deviation is that in field of all the ESR lines together, resolved splittings included, from the couplings of all the cell's In, Ga and H, taken as those isotopes, over all directions, at a g of 2 and in a much greater field. It isn't one line's width, and where one nucleus gives most of it, ESR may see separate lines. In, Ga and Zn count as bonded to O within 2.65, 2.35 and 2.5 Å, and to H within 2.45, 2.2 and 2.25, and H to O within 1.3.", "film's_making": "The film is modelled by 7 cubic, periodic and stoichiometric cells of 162 atoms, with no surface and no hydrogen of their own. A learned potential cooled each from a melt, at 10 K/ps from 1,900 to 700 K, at no pressure. 5 more of this film's cells were dropped for beginning to crystallise. r²SCAN relaxed the cells to zero pressure, though a cube keeps a shear stress of about 1 GPa, and aged them: it put a vacancy (neutral, and +2) or a proton at each O, or a hydride beside each metal atom, relaxed, undid that and relaxed again, and kept any form that was over 0.04 eV lower with no O–O or metal–metal bond. A wider search can still find lower ones. A sputtered or ALD film isn't made so, and its structure may differ.", "known_errors": "Such a form is almost never the stable one, and many sites have none. Of about 2,100, 99% lay over the mean of the two neighbouring charges in HSE06, and a neutral H atom by 1.7 to 3.2 eV. In eight small radicals in r²SCAN, each element's largest principal values were on average within 3% of those of PySCF with all electrons. In another, whose spin lies in a p orbital of O, r²SCAN's isotropic part there was 50% too large, and HSE06's 4%. At a Zn with spin in its d shell, the core's term that is left out can exceed the isotropic coupling. In six defects' cells in r²SCAN, four k-points moved the largest isotropic coupling by at most 3%, though in three the gap closed, so a larger cell, which wasn't tried, might not hold the electron so. LAK's and HSE06's values are at r²SCAN's structure, and would differ at their own. No second code has repeated a film.", "lab_check": "Against the largest principal values at ten nuclei, of interstitial Zn in ZnSe, H in CaF₂, muonium in MgO and the radicals ZnH, GaO and InO, HSE06's median miss was 5%, with eight within 30%, which passes our bars of 15% and three quarters. r²SCAN's was 5%, and LAK's 6%. But the only Ga and In among them, in GaO and InO, were 46 and 68% too small in HSE06, 30 and 44% in r²SCAN, and 10 and 12% in LAK. We found no measured coupling of a vacancy, or in a film.", "series": "Hyperfine couplings: oxygen vacancies in amorphous In–Zn oxide (In:Zn = 1:1)", "cell": {"name": "cell 4, site 109", "atoms_with_no_defect": "In36 Zn36 O90", "side_Å": 12.76, "film's_density_g/cm³": 6.32}, "charge": "+1", "metals_about_the_vacant_site_in_the_perfect_film": "In4", "atoms_within_4_Å_of_the_defect_or_described_below,_by_their_numbers_in_this_cell,_xyz_in_Å": "the vacant site: 0.00 0.00 0.00; In 32: 1.42 -1.20 0.27; In 20: 0.00 2.17 -0.20; O 126: -2.24 -0.89 0.64; O 156: -0.52 1.71 1.83; In 3: -2.12 -0.51 -1.53; O 121: -1.85 1.56 -1.14; In 2: -1.38 -0.06 2.32; O 82: 2.16 -0.85 -1.68; O 88: -0.47 -0.19 -2.82; O 97: 0.19 -1.67 2.51; Zn 71: 1.27 0.65 -2.70; O 147: 2.69 0.14 1.49; O 86: 0.61 2.58 -2.32; O 110: 1.72 3.14 0.63; O 145: -2.28 -2.58 -1.30; O 154: 0.97 -3.52 -0.58; O 89: 2.51 -2.64 1.54; Zn 69: -3.92 0.25 0.69; In 5: 2.19 -5.23 -1.32; In 26: -1.27 -0.44 -4.66", "about_this_form": ["In r²SCAN this form's highest filled level lies over the conduction edge or within 0.6 eV of it, so in a larger cell the band may take its electrons."], "electrons": "one more than O²⁻, OH⁻, H⁻ and H₂ need", "spin's_spread": {"r²SCAN": 0.072, "LAK": 0.061, "HSE06": 0.05}, "atom_with_the_most_spin_in_its_sphere": {"r²SCAN": "In 32", "LAK": "In 32", "HSE06": "In 32"}, "nuclei,_which_are_any_H_and_the_atoms_with_the_most_spin_or_contact_density": [{"nucleus": "¹¹⁵In of atom 32", "neighbours": "O at 2.11, 2.21, 2.22, 2.51 and 2.60 Å; nearest metal Zn at 3.08 Å", "from_the_defect_Å": 1.88, "in_the_perfect_film": "O at 2.06, 2.09, 2.18, 2.30 and 2.31 Å; nearest metal Zn at 2.93 Å", "moved_from_there_Å": 0.28, "spin_in_s,_p_and_d": {"r²SCAN": "0.112 0.050 0.003", "LAK": "0.127 0.060 0.000", "HSE06": "0.139 0.052 0.005"}, "isotropic_coupling_MHz": {"r²SCAN": 3485, "LAK": 3744, "HSE06": 3975}, "principal_values_MHz": {"r²SCAN": [3432, 3434, 3588], "LAK": [3680, 3684, 3869], "HSE06": [3914, 3917, 4093]}}, {"nucleus": "¹⁷O of atom 82", "neighbours_(and_how_many_O_each_metal_has)": "Zn at 1.99 Å (4 O), Zn at 2.02 Å (4 O), Zn at 2.07 Å (4 O), In at 2.11 Å (5 O)", "from_the_defect_Å": 2.87, "in_the_perfect_film": "Zn at 1.98 Å (4 O), Zn at 1.99 Å (4 O), In at 2.06 Å (5 O), Zn at 2.09 Å (4 O)", "moved_from_there_Å": 0.17, "spin_in_s,_p_and_d": {"r²SCAN": "0.007 0.054 0.000", "LAK": "0.007 0.061 0.000", "HSE06": "0.008 0.057 0.000"}, "isotropic_coupling_MHz": {"r²SCAN": -61.2, "LAK": -65.6, "HSE06": -70.2}, "principal_values_MHz": {"r²SCAN": [-50.6, -50.8, -82.1], "LAK": [-54.7, -54.7, -87.4], "HSE06": [-58.4, -58.7, -93.5]}}, {"nucleus": "¹⁷O of atom 147", "neighbours_(and_how_many_O_each_metal_has)": "Zn at 2.14 Å (4 O), In at 2.22 Å (5 O), In at 2.26 Å (6 O), In at 2.28 Å (6 O)", "from_the_defect_Å": 3.08, "in_the_perfect_film": "Zn at 2.16 Å (4 O), Zn at 2.27 Å (4 O), In at 2.30 Å (5 O), In at 2.35 Å (6 O), In at 2.40 Å (6 O)", "moved_from_there_Å": 0.11, "spin_in_s,_p_and_d": {"r²SCAN": "0.005 0.045 0.000", "LAK": "0.005 0.050 0.000", "HSE06": "0.006 0.045 0.000"}, "isotropic_coupling_MHz": {"r²SCAN": -43.8, "LAK": -46.3, "HSE06": -49.1}, "principal_values_MHz": {"r²SCAN": [-35.2, -35.3, -61.1], "LAK": [-37.5, -37.5, -63.9], "HSE06": [-39.9, -40.1, -67.2]}}, {"nucleus": "¹¹⁵In of atom 20", "neighbours": "O at 2.08, 2.14, 2.15, 2.17 and 2.24 Å; nearest metal In at 3.16 Å", "from_the_defect_Å": 2.18, "in_the_perfect_film": "O at 2.07, 2.12, 2.13, 2.21 and 2.29 Å; nearest metal In at 3.22 Å", "moved_from_there_Å": 0.19, "spin_in_s,_p_and_d": {"r²SCAN": "0.014 0.011 0.004", "LAK": "0.014 0.011 0.005", "HSE06": "0.016 0.012 0.004"}, "isotropic_coupling_MHz": {"r²SCAN": 427, "LAK": 370, "HSE06": 449}, "principal_values_MHz": {"r²SCAN": [412, 414, 456], "LAK": [352, 354, 403], "HSE06": [432, 433, 481]}}, {"nucleus": "¹¹⁵In of atom 5", "neighbours": "O at 2.16, 2.19, 2.22, 2.22, 2.25 and 2.31 Å; nearest metal Zn at 3.33 Å", "from_the_defect_Å": 5.82, "in_the_perfect_film": "O at 2.14, 2.16, 2.23, 2.25, 2.28 and 2.32 Å; nearest metal Zn at 3.30 Å", "moved_from_there_Å": 0.06, "spin_in_s,_p_and_d": {"r²SCAN": "0.003 0.001 0.000", "LAK": "0.003 0.001 0.000", "HSE06": "0.004 0.001 0.000"}, "isotropic_coupling_MHz": {"r²SCAN": 103, "LAK": 83, "HSE06": 97}, "principal_values_MHz": {"r²SCAN": [102, 102, 106], "LAK": [82, 82, 86], "HSE06": [95, 96, 100]}}, {"nucleus": "¹¹⁵In of atom 26", "neighbours": "O at 2.03, 2.12, 2.12, 2.35, 2.38 and 2.54 Å; nearest metal Zn at 3.15 Å", "from_the_defect_Å": 4.85, "in_the_perfect_film": "O at 2.02, 2.11, 2.16, 2.35, 2.39 and 2.41 Å; nearest metal Zn at 3.12 Å", "moved_from_there_Å": 0.09, "spin_in_s,_p_and_d": {"r²SCAN": "0.002 0.001 0.000", "LAK": "0.002 0.001 0.000", "HSE06": "0.003 0.001 0.000"}, "isotropic_coupling_MHz": {"r²SCAN": 74.2, "LAK": 62.5, "HSE06": 71.9}, "principal_values_MHz": {"r²SCAN": [73.3, 73.3, 76.0], "LAK": [61.4, 61.5, 64.5], "HSE06": [71.0, 71.0, 73.6]}}], "ESR_pattern's_standard_deviation_mT": {"whole": {"r²SCAN": 361.3, "LAK": 386.6, "HSE06": 411.1}, "without_the_nucleus_that_adds_most": {"r²SCAN": 50.8, "LAK": 42.2, "HSE06": 51.3}}, "run_times": ["r²SCAN single point with spin, and hyperfine couplings, in VASP (161 atoms): 1,396 s on 16 vCPUs (Intel Xeon).", "LAK single point with spin, and hyperfine couplings, in VASP (161 atoms): 3,142 s on 16 vCPUs (AMD EPYC).", "HSE06 single point with spin, and hyperfine couplings, in VASP (161 atoms): 3,011 s on 32 vCPUs (Intel Xeon)."]}